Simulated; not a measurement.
{"formula": "Rb3LiSe2", "space_group": "Ibam", "property": "band gap", "method": {"name": "HSE06, without phonons or spin–orbit coupling, but for the values that name the coupling", "program": "dft", "known_error": "In our tests on 150 semiconductors to which it gave 1 to 4 eV, HSE06 missed the measured gap by 0.3 eV on average, and was up to about 1 eV too narrow in ionic ones."}, "notes": ["In our tests on 16 gaps under 4 eV, HSE06 with the coupling was 0.2 eV narrower than measured on average, and it can be 1 eV narrower in an ionic crystal.", "Coordinates of k are in the reciprocal axes of the conventional cell."], "values": {"band_gap_eV": 2.66, "gap_type": "indirect", "valence_top_at": "zone-boundary point k = (0.5, 0.5, 0)", "conduction_bottom_at": "Γ", "least_direct_gap_eV": 2.75, "least_direct_gap_at": "Γ", "band_gap_with_spin_orbit_eV": 2.61}, "structure": {"cell": {"a": 8.078, "b": 14.447, "c": 6.883}, "sites": [["Rb", "4a", 0, 0, 0.25], ["Rb", "8j", 0.1962, 0.3272, 0], ["Li", "4b", 0.5, 0, 0.25], ["Se", "8j", 0.1946, 0.5987, 0]], "relaxed_in": "r²SCAN+rVV10", "starting_structure": "a calculated one from the Alexandria database"}, "ground_state": {"method": "r²SCAN+rVV10", "program": "dft", "energy_above_hull_meV_per_atom": 64, "band_gap_eV": 2.18, "magnetic_order": "none"}, "notes_on_the_results": {"notes": ["The gap with spin–orbit coupling is HSE06's, less the 0.05 eV that the coupling takes from the gap in r²SCAN on this structure."]}, "run_times": {"this_property": ["HSE06 single point with band energies (12 atoms, 32 k-points, bands at 3 k-points): 39 s on 16 vCPUs (Intel Xeon).", "r²SCAN single point, 2 runs (12 atoms): 13 s (32 k-points) and 22 s (120 k-points) on 4 vCPUs (Intel Xeon).", "r²SCAN single point with band energies (12 atoms, 32 k-points, bands at 59 k-points): 10 s on 16 vCPUs (Intel Xeon).", "r²SCAN single point with band energies (12 atoms, 32 k-points, bands at 19 k-points): 17 s on 4 vCPUs (Intel Xeon).", "r²SCAN+SOC single point with band energies (12 atoms, 32 k-points, with a search for the band edges over many further k-points): 19 s on 16 vCPUs (Intel Xeon).", "Together these used 22 vCPU-minutes.", "Of these, the runs added for a study of the band edges with spin–orbit coupling (methods run: r²SCAN, r²SCAN+SOC) used 11 vCPU-minutes.", "A calculation may also rest on runs that weren't added for it."]}}